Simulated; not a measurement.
{"formula": "WMo2Te2S4", "space_group": "P3m1", "property": "electric field gradients and quadrupole couplings", "method": {"name": "r²SCAN+rVV10", "program": "dft", "known_error": "In our tests on 74 crystals, 83 quadrupole couplings of various elements lay typically 10% from the measured ones, and within 25% four times in five, though small ones can be far off."}, "notes": ["The gradients are for atoms at rest. Vzz is the tensor's principal value of largest size. A coupling is the size of eQVzz/h, for the isotope's tabulated quadrupole moment Q (Stone, IAEA, INDC(NDS)-0833, 2021). A site's number counts its element's sites in the structure's order.", "Spin–orbit coupling is left out, which can move the gradients at and beside W and Te. In our tests it moved some heavy elements' by next to nothing, and Bi's in Bi₂Se₃ by over half.", "We haven't compared a gradient at W with measurement, so the known error doesn't cover it."], "caution": "The crystal's structure or ground state is in some doubt; see the notes after the results.", "values": {"sites": {"W": {"Vzz_1e21_V_per_m2": -19.6, "asymmetry": 0.0}, "Mo1": {"Vzz_1e21_V_per_m2": -9.04, "asymmetry": 0.0, "isotope": "95Mo", "quadrupole_coupling_size_MHz": 4.81, "highest_NQR_line_MHz": 1.44}, "Mo2": {"Vzz_1e21_V_per_m2": -0.94, "asymmetry": 0.0, "isotope": "95Mo", "quadrupole_coupling_size_MHz": 0.5, "highest_NQR_line_MHz": 0.15}, "Te1": {"Vzz_1e21_V_per_m2": -20.1, "asymmetry": 0.0}, "Te2": {"Vzz_1e21_V_per_m2": -19.6, "asymmetry": 0.0}, "S1": {"Vzz_1e21_V_per_m2": -6.07, "asymmetry": 0.0, "Vzz_axis": "along c", "isotope": "33S", "quadrupole_coupling_size_MHz": 10.2, "highest_NQR_line_MHz": 5.09}, "S2": {"Vzz_1e21_V_per_m2": -6.13, "asymmetry": 0.0, "Vzz_axis": "along c", "isotope": "33S", "quadrupole_coupling_size_MHz": 10.3, "highest_NQR_line_MHz": 5.14}, "S3": {"Vzz_1e21_V_per_m2": -5.75, "asymmetry": 0.0, "Vzz_axis": "along c", "isotope": "33S", "quadrupole_coupling_size_MHz": 9.64, "highest_NQR_line_MHz": 4.82}, "S4": {"Vzz_1e21_V_per_m2": -5.5, "asymmetry": 0.0, "Vzz_axis": "along c", "isotope": "33S", "quadrupole_coupling_size_MHz": 9.23, "highest_NQR_line_MHz": 4.62}}}, "structure": {"cell": {"a": 3.279, "c": 20.248}, "sites": [["W", "1a", 0, 0, 0], ["Mo", "1b", "1/3", "2/3", 0.3036], ["Mo", "1b", "1/3", "2/3", 0.6661], ["Te", "1a", 0, 0, 0.5722], ["Te", "1a", 0, 0, 0.7601], ["S", "1a", 0, 0, 0.2284], ["S", "1a", 0, 0, 0.3787], ["S", "1b", "1/3", "2/3", 0.0754], ["S", "1b", "1/3", "2/3", 0.9245]], "relaxed_in": "r²SCAN+rVV10", "starting_structure": "a calculated one from the Alexandria database"}, "ground_state": {"method": "r²SCAN+rVV10", "program": "dft", "energy_above_hull_meV_per_atom": 86, "magnetic_order": "none"}, "notes_on_the_results": {"notes": ["By Löwdin's projections, S1's p orbital along the axis of Vzz holds 1.56 electrons, and the two across it 1.39 each on average; S2's p orbital along the axis of Vzz holds 1.56 electrons, and the two across it 1.39 each on average; S3's p orbital along the axis of Vzz holds 1.56 electrons, and the two across it 1.40 each on average. These counts move charge from anions to cations, so they compare only between sites with like neighbours, and to about 0.03 electron. In our tests an imbalance of under 0.2 electron followed the gradient poorly.", "At W, Mo1, Mo2, Te1 and Te2, a coarser mesh of k-points may change the gradient by up to a quarter, or by 0.04 × 10²¹ V/m² where it is small.", "The remaining notes are on the crystal's structure and ground state.", "The ground state's bands, in r²SCAN+rVV10, touch or overlap only slightly, and that functional can close a real gap."]}, "run_times": {"this_property": ["r²SCAN+rVV10 single point with electric field gradients, 2 runs (9 atoms): 23 s (1,444 k-points) and 35 s (2,500 k-points) on 16 vCPUs (AMD EPYC).", "r²SCAN+rVV10 single point (9 atoms, 450 k-points): 38 s on 4 vCPUs (AMD EPYC).", "Together these used 18 vCPU-minutes."]}}